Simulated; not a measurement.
{"material": "amorphous Sn₆₃Zn₂₆In₁₁ oxide", "nominal_atomic_percent": {"In": 4.1, "O": 62.76, "Sn": 23.46, "Zn": 9.68}, "how_its_cells_were_made": "The learned potential PET-MAD-S 1.6 cooled 6 melts of about 100 atoms (starting temperature 3300 to 3900 K) at 73 to 85 K/ps, with its pressure corrected to DFT's, to 45% of their starting temperature, and then to 300 K in a few ps. VASP, in r²SCAN+rVV10 without spin, then relaxed each glass's atoms and volume at 0 K. Springs kept the hot anions from pairing. So fast a quench leaves more disorder than a real glass has, and the composition may really crystallise or unmix.", "cell": "Number 3 of 6. One cell's values scatter about the glass's.", "atoms_in_the_cell": {"In": 4, "O": 64, "Sn": 24, "Zn": 10}, "structure": {"method": "A learned potential's quench, last relaxed in r²SCAN+rVV10 by our DFT code.", "cubic_cell_side_angstrom": 10.847, "positions_angstrom": {"In": [[5.45, 6.68, 7.46], [9.78, 9.03, 4.81], [2.52, 9.45, 4.03], [6.99, 1.05, 0.44]], "O": [[2.12, 0.37, 10.15], [7.84, 2.39, 6.62], [5.08, 10.56, 10.8], [0.03, 6.42, 7.73], [3.54, 5.96, 6.8], [0.32, 3.72, 10.38], [2.18, 8.69, 7.94], [2.12, 5.67, 9.48], [0.06, 9.84, 8.66], [4.7, 0.81, 8.41], [4.67, 9.22, 4.12], [0.27, 1.8, 1.48], [10.11, 10.8, 6.11], [3.23, 8.09, 10.48], [9.18, 5.68, 10.56], [0.88, 8.76, 5.52], [2.95, 10.42, 5.9], [8.26, 2.9, 0.83], [3.28, 2.44, 5.1], [8.71, 7.73, 6.01], [8.93, 4.92, 5.78], [1.67, 3.83, 3.27], [7.14, 5.23, 3.31], [9.64, 4.17, 8.21], [4.08, 5.21, 3.84], [4.74, 5.52, 9.19], [1.79, 1.16, 7.49], [0.03, 2.83, 5.51], [9.72, 9.85, 2.81], [4.53, 3.21, 7.12], [2.94, 2.9, 9.46], [8.57, 8.59, 9.14], [3.84, 7.14, 1.87], [8.83, 0.11, 0.5], [7.34, 0.29, 9.08], [3.16, 9.83, 1.97], [5.5, 2.38, 0.17], [4.26, 4.5, 0.78], [1.4, 3.84, 7.68], [0.35, 7.49, 10.53], [6.15, 7.32, 5.16], [7.05, 3.34, 8.99], [2.94, 7.39, 4.45], [5.62, 8.77, 7.4], [7.61, 9.89, 4.6], [1.41, 0.39, 3.55], [5.67, 0.67, 5.85], [3.11, 1.87, 1.3], [1.65, 5.57, 1.39], [5.57, 2.79, 3.6], [8.56, 8.21, 0.95], [0.83, 7.66, 2.97], [8.57, 1.66, 3.73], [6.09, 8.11, 2.24], [6.71, 0.07, 2.26], [1.03, 5.78, 5.29], [0.62, 9.77, 0.7], [6.27, 4.95, 6.13], [6.79, 5.63, 0.52], [7.44, 6.26, 8.28], [8.8, 7.57, 3.42], [10.03, 1.55, 9.11], [5.94, 8.16, 10.27], [9.98, 4.76, 2.37]], "Sn": [[7.65, 7.11, 10.28], [0.65, 3.76, 1.56], [7.72, 9.21, 2.6], [9.3, 1.66, 5.53], [7.93, 6.34, 4.75], [4.64, 8.86, 0.95], [3.78, 1.24, 6.63], [1.07, 2.23, 9.03], [1.88, 5.92, 3.47], [4.82, 7.14, 3.63], [4.8, 3.86, 5.12], [3.27, 4.52, 8.18], [9.22, 10.5, 9.47], [10.48, 8.21, 1.55], [3.95, 1.35, 10.3], [0.09, 5.66, 9.6], [1.56, 9.02, 9.83], [5.93, 9.5, 5.6], [1.17, 10.17, 6.92], [7.76, 4.35, 7.41], [10.82, 4.64, 6.49], [1.77, 0.41, 1.55], [3.29, 6.07, 0.22], [8.16, 4.73, 1.66]], "Zn": [[9.22, 7.47, 7.75], [1.98, 7.2, 6.45], [8.98, 3.09, 9.86], [9.52, 0.95, 2.18], [5.86, 9.76, 9.06], [4.45, 3.13, 2.06], [6.5, 1.65, 7.91], [1.55, 2.19, 4.33], [5.8, 4.24, 10.33], [6.6, 1.19, 3.89]]}}, "density": {"method": "The volume that VASP's r²SCAN+rVV10 gave after the learned potential's quench.", "known_error": "It was 4% from the measured density (root mean square) in 45 oxide glasses and dense films.", "g_per_cm3": 6.49}, "thermal_conductivity": {"method": "Calculated by the harmonic theory of Allen and Feldman, in r²SCAN+rVV10 without spin, by our plane-wave PAW DFT code. That relaxed the cell's atoms again at its volume, to 0.003 eV/Å, and found its force constants by perturbation theory, at 500 eV and Γ. They were interpolated to 4×4×4 wavevectors, with the long-ranged forces of the Born charges. A mode's diffusivity sums its couplings to the others by the heat flux, and we gave that sum's delta function a Gaussian's standard deviation of 0.99 meV, which is four spacings of the lower half of the modes. The modes have Bose–Einstein statistics, and the structure is frozen at every temperature. Anharmonicity, the long free paths of sound waves, any electrons' heat and a film's interfaces are left out.", "known_error": "It usually reads low, and it failed its check on films. For about 55 bulk oxide glasses at room temperature, it gave a median 0.8 of the measured value, and 0.65 to 1.1 for eight in ten. About a quarter of those were measured as diffusivities, which we multiplied by our own heat capacities. For 19 oxide and nitride films the median was 0.8 too, but that range was 0.5 to 1.6, and it predicted the changes between one laboratory's films no better than assuming none. In–Zn and In–Ga–Zn oxides read 0.45 to 0.75, and no oxide of Hf or Zr could be checked. Other temperatures are nearly unchecked, and the cold values can be much lower still, as Si₃N₄'s was at 100 K.", "at_300_k_w_per_m_k": 0.803, "along_x_y_and_z_at_300_k_w_per_m_k": [0.771, 0.834, 0.803], "by_temperature_w_per_m_k": {"100 K": 0.449, "150 K": 0.591, "200 K": 0.689, "250 K": 0.756, "300 K": 0.803, "400 K": 0.861, "500 K": 0.892, "600 K": 0.911}}, "dielectric_response": {"method": "Perturbation theory in r²SCAN+rVV10 by our DFT code, on a shifted 2×2×2 mesh, with the ions' part from the harmonic modes at Γ. One soft mode can dominate that part in a cell.", "known_error": "These weren't themselves checked against measurements. In 356 oxide cells both constants were a median 2% above those of a method in VASP, whose static constant erred by about 25% against measured oxides. That one was 1.6 to 1.8 times too high for five of nine films with much La or Zr, and only 0.4 to 0.6 of the four highest measured constants, those of Nb₂O₅, SrTa₂O₆, LaLuO₃ and a bismuth borate.", "electronic_dielectric_constant": 4.34, "static_dielectric_constant": 15.3, "mean_born_charges_e": {"In": 3.36, "O": -2.08, "Sn": 4.05, "Zn": 2.28}}, "run_times": ["r²SCAN+rVV10 relaxation, perturbation theory with a field and Allen–Feldman sums in our DFT code (102 atoms): 663 s on 16 vCPUs (AMD EPYC)."]}